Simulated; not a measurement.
{"material": "amorphous SiO₂/largely crystalline HfO₂ with an oxide layer of Te, at 10.9×10¹⁴ cations/cm²", "family": "thinner and thicker dipole layers between amorphous silica and largely crystalline hafnia", "design": {"dopant": "Te", "codopant": null, "share": 50, "cations": 12}, "added_cations_1e14_per_cm2": {"Te": 10.88}, "method": "Learned potentials made this structure. NEP89 quenched the two films, and PET-MAD relaxed them, and then, with every mass set to 25 u, melted the middle of the stack at 5000 K, held it at 3200 K for 4.5 ps, cooled it to 1400 K in 9 ps and then to 100 K, and relaxed it. r²SCAN at 500 eV (PAW, Γ point, dipole correction) then relaxed it for up to 12 steps, towards 0.12 eV/Å. Atoms tagged 0 stayed where the potentials put them, and those tagged 2 moved as one body. The undoped stacks' and crystalline oxides' values were calculated beforehand in the DFT code, with the same PAW files. A threshold shift is the vacuum step of a blank, which is the same stack with a layer of HfO₂, less this stack's. The blank's layer has as many cations as this one. What HSE06 adds to the blank is taken from a blank with eight. No cell was tested for whether bonds still join the silica to the hafnia.", "check_against_measurements": "At this dose the method failed its check. With La, Al and Y, mean shifts from the blank were 0.37 V off, where predicting no shift gives 0.29, though the three came out in the measured order. From the stack with no layer, which wasn't the check's zero, they were 0.20 V off. The measured values were interpolated or scaled from other doses, and the other elements and quantities are unchecked at this one. No measured shift was compared for Te.", "limits": "There is no silicon channel, gate metal or fixed charge, and the layer was put at the interface by hand. The potentials have no explicit long-range electrostatics. PET-MAD's energies favour large dipoles more than r²SCAN's do, so it probably exaggerates differences between layers. The slab's free faces can set its gap. The melt's height is fixed by an assumed volume for each oxide, which the added thickness mostly repeats.", "note": "This is one small glass. Its step scatters from glass to glass by 0.6 to 1.2 V, depending on the layer, so only the mean of many is a prediction. A state's shares are as the DFT code divides it among the atoms, and another division would give other shares.", "zero_of_the_shifts": "The blank only adds HfO₂ to HfO₂, which should shift nothing, yet its vacuum step lies 0.41 ± 0.05 V from that of the stack with no layer, for an unknown cause. So the zero of these shifts is unsure by about that much, and those from the blank were mostly more negative than the measured ones.", "threshold_shift_of_all_cells_V": {"mean": -0.941, "standard_error": 0.08, "cells": 128, "mean_from_the_stack_with_no_layer": -0.531}, "r2SCAN": {"vacuum_step_hafnia_less_silica_eV": -0.326, "slab_gap_eV": 2.561, "highest_filled_state_shares": {"O": 0.95, "Si": 0.0, "Hf": 0.05, "Te": 0.0}, "lowest_empty_state_shares": {"O": 0.41, "Si": 0.02, "Hf": 0.0, "Te": 0.57}, "threshold_shift_V": -1.52, "largest_force_left_eV_per_angstrom": 0.095, "dopants": {"Te": {"effective_coordination_number": 3.35, "oxygen_bond_angstrom": 1.932, "share_of_its_oxygens_on_Si": 0.32, "share_of_its_oxygens_on_Hf": 0.29}}, "Si_O_Si_bridges": 44, "oxygens_on_one_Si": 10, "O_O_bonds": 0}, "structure_from_the_learned_potentials": {"cell_angstrom": [10.5, 10.5, 32.0], "elements": "O O Si O O O O Si Si O O Si O O O Si O O Si Si Si O O Si O O O Si O O Si Si O O O O O Si Si O O O Si Si O O Si O O Si O O O O O O O O O Si O Si Si O O O O Si Si O O Si O Hf O Hf O Hf Hf O O Hf Hf O O O O Hf O O O O O O O Hf O Hf O Hf O Hf O O Hf O O Hf O O O Hf O Hf O O O O O Hf O O O Hf O O O O Hf Hf O Hf Hf Hf O O O Hf O O O O O Hf O O O O O O O O O O Te Te Te O Te Te O O Te O O O O O O O O Te Te O O Te O Te Te Te", "tags": "011101000101001110010010000011001100010010101110111010100001101011110111112211121121222211222112111112122111222222221111121112121221121222211222111111111111111111111111111111111111", "positions_angstrom": [[2.293, 9.936, 7.281], [7.939, 0.573, 9.988], [3.905, 7.232, 11.5], [1.237, 2.438, 11.869], [10.026, 10.475, 7.486], [8.386, 8.368, 13.614], [7.614, 9.796, 6.177], [3.198, 8.731, 6.687], [0.568, 2.601, 8.754], [7.856, 2.748, 16.98], [9.346, 1.275, 5.389], [4.354, 10.031, 11.586], [1.461, 1.271, 8.762], [9.196, 4.045, 5.521], [1.125, 2.767, 16.758], [5.141, 5.564, 9.344], [8.448, 8.043, 16.683], [6.15, 9.936, 8.333], [1.002, 10.329, 8.18], [6.991, 2.849, 13.091], [3.392, 6.002, 7.563], [3.493, 7.612, 7.839], [6.505, 1.425, 13.817], [0.441, 7.893, 5.886], [5.853, 1.203, 6.371], [0.282, 7.858, 7.528], [1.754, 5.787, 7.629], [6.083, 5.442, 6.828], [5.706, 4.655, 10.546], [5.554, 0.24, 10.799], [0.398, 6.431, 8.338], [9.341, 2.633, 6.31], [1.402, 5.082, 11.749], [3.464, 3.548, 11.348], [2.081, 8.043, 5.614], [0.166, 2.857, 7.212], [4.703, 9.292, 6.205], [1.864, 3.701, 11.097], [6.062, 10.117, 6.716], [10.09, 9.16, 5.305], [4.158, 5.876, 12.374], [6.029, 2.026, 8.832], [0.665, 6.556, 11.647], [9.2, 10.286, 6.081], [0.847, 9.466, 9.572], [1.459, 3.701, 9.528], [1.589, 9.266, 11.008], [9.614, 5.577, 7.743], [9.6, 0.975, 11.989], [4.715, 4.429, 11.825], [9.72, 2.456, 9.731], [6.267, 6.156, 8.271], [4.633, 7.549, 21.018], [4.55, 5.86, 6.362], [4.718, 8.504, 12.078], [10.116, 6.56, 5.374], [7.469, 5.895, 6.055], [5.995, 3.833, 6.832], [8.076, 2.392, 7.29], [6.398, 0.564, 9.478], [10.054, 3.458, 19.192], [9.087, 5.544, 6.166], [8.768, 1.709, 10.8], [3.85, 4.76, 8.532], [2.283, 7.639, 11.362], [2.938, 8.381, 19.118], [4.504, 6.876, 10.052], [5.517, 4.85, 18.814], [6.465, 2.39, 7.314], [7.692, 2.627, 11.647], [0.433, 6.514, 9.92], [0.602, 1.158, 12.597], [6.401, 7.17, 22.71], [8.122, 0.749, 22.55], [4.63, 0.515, 24.685], [8.122, 1.776, 26.264], [0.973, 6.844, 13.415], [1.139, 6.045, 22.576], [2.708, 3.284, 21.457], [6.368, 2.928, 26.693], [2.93, 7.138, 22.827], [6.349, 8.7, 21.256], [9.868, 4.362, 25.162], [0.983, 4.658, 21.054], [4.63, 5.764, 24.68], [9.875, 0.486, 26.639], [1.119, 0.52, 24.681], [4.624, 7.024, 26.262], [0.599, 4.248, 14.413], [6.751, 8.533, 19.074], [9.878, 8.177, 26.691], [8.126, 8.492, 24.878], [4.627, 8.491, 24.873], [6.359, 9.885, 23.014], [6.287, 4.62, 22.949], [4.623, 1.777, 26.264], [6.408, 1.895, 22.785], [4.649, 6.064, 22.416], [8.162, 9.855, 21.139], [6.499, 3.363, 21.318], [9.873, 1.885, 22.729], [1.12, 1.777, 26.263], [1.118, 9.875, 21.013], [1.119, 3.244, 24.872], [1.121, 7.028, 26.258], [2.86, 9.846, 22.998], [4.027, 5.228, 18.199], [9.782, 3.389, 21.315], [6.379, 0.486, 26.636], [4.622, 3.238, 24.87], [2.872, 5.735, 26.624], [9.875, 9.614, 25.165], [8.118, 5.77, 24.681], [2.871, 4.358, 25.159], [8.12, 3.243, 24.874], [1.114, 5.768, 24.678], [8.201, 4.635, 21.127], [2.884, 4.567, 23.035], [1.082, 2.058, 20.886], [9.942, 8.622, 21.287], [1.197, 7.379, 21.014], [2.872, 8.174, 26.69], [2.769, 1.828, 22.838], [4.636, 0.842, 22.581], [9.89, 4.621, 23.04], [6.373, 5.735, 26.637], [9.872, 7.15, 22.757], [6.372, 8.176, 26.695], [2.906, 8.611, 21.328], [6.378, 9.61, 25.167], [8.13, 0.519, 24.683], [1.073, 0.67, 22.565], [8.137, 6.036, 22.564], [6.371, 4.361, 25.164], [4.677, 10.055, 21.055], [9.87, 2.928, 26.691], [2.872, 0.485, 26.632], [8.124, 7.024, 26.266], [2.871, 2.926, 26.689], [8.173, 7.342, 20.901], [9.921, 9.855, 23.022], [1.124, 8.494, 24.868], [9.869, 5.736, 26.634], [2.875, 9.61, 25.164], [7.063, 6.333, 14.974], [1.123, 6.511, 16.196], [5.386, 1.576, 16.623], [8.827, 5.058, 16.256], [9.732, 8.566, 19.182], [4.566, 2.568, 21.213], [4.073, 0.414, 12.913], [5.777, 5.174, 20.365], [7.93, 3.634, 14.139], [1.359, 10.284, 12.292], [0.806, 2.121, 18.747], [8.261, 7.439, 18.784], [10.325, 2.848, 15.36], [3.729, 7.39, 14.813], [6.673, 1.704, 17.966], [4.723, 8.272, 16.052], [3.353, 9.554, 16.546], [5.901, 3.182, 18.967], [7.029, 4.51, 15.876], [2.597, 0.69, 18.637], [2.367, 3.363, 19.113], [0.111, 8.293, 11.633], [5.538, 9.702, 14.983], [6.533, 5.418, 17.695], [8.081, 2.13, 20.908], [3.353, 5.23, 20.725], [9.437, 6.214, 12.001], [1.926, 5.832, 14.697], [8.918, 6.918, 15.261], [0.589, 1.436, 14.217], [3.099, 9.877, 10.607], [8.701, 7.957, 11.838], [5.578, 3.675, 12.954], [2.014, 9.536, 18.0], [2.316, 5.358, 19.175], [4.819, 0.961, 14.614]]}, "structure_after_r2SCAN": {"cell_angstrom": [10.5, 10.5, 32.0], "elements": "O O Si O O O O Si Si O O Si O O O Si O O Si Si Si O O Si O O O Si O O Si Si O O O O O Si Si O O O Si Si O O Si O O Si O O O O O O O O O Si O Si Si O O O O Si Si O O Si O Hf O Hf O Hf Hf O O Hf Hf O O O O Hf O O O O O O O Hf O Hf O Hf O Hf O O Hf O O Hf O O O Hf O Hf O O O O O Hf O O O Hf O O O O Hf Hf O Hf Hf Hf O O O Hf O O O O O Hf O O O O O O O O O O Te Te Te O Te Te O O Te O O O O O O O O Te Te O O Te O Te Te Te", "tags": "011101000101001110010010000011001100010010101110111010100001101011110111112211121121222211222112111112122111222222221111121112121221121222211222111111111111111111111111111111111111", "positions_angstrom": [[2.293, 9.936, 7.281], [7.972, 0.541, 9.908], [3.949, 7.218, 11.499], [1.242, 2.44, 11.8], [10.026, 10.475, 7.486], [8.356, 8.4, 13.418], [7.614, 9.796, 6.177], [3.198, 8.731, 6.687], [0.568, 2.601, 8.754], [7.834, 2.819, 16.754], [9.346, 1.275, 5.389], [4.388, 10.023, 11.572], [1.461, 1.271, 8.762], [9.196, 4.045, 5.521], [1.165, 2.813, 16.532], [5.151, 5.549, 9.341], [8.371, 8.074, 16.409], [6.15, 9.936, 8.333], [1.002, 10.329, 8.18], [6.999, 2.777, 13.018], [3.392, 6.002, 7.563], [3.493, 7.612, 7.839], [6.547, 1.374, 13.778], [0.441, 7.893, 5.886], [5.853, 1.203, 6.371], [0.282, 7.858, 7.528], [1.754, 5.787, 7.629], [6.083, 5.442, 6.828], [5.738, 4.626, 10.514], [5.604, 0.222, 10.797], [0.398, 6.431, 8.338], [9.341, 2.633, 6.31], [1.455, 5.087, 11.704], [3.486, 3.534, 11.284], [2.081, 8.043, 5.614], [0.166, 2.857, 7.212], [4.703, 9.292, 6.205], [1.888, 3.702, 11.052], [6.062, 10.117, 6.716], [10.09, 9.16, 5.305], [4.206, 5.845, 12.346], [6.029, 2.026, 8.832], [0.728, 6.567, 11.656], [9.2, 10.286, 6.081], [0.87, 9.461, 9.56], [1.464, 3.713, 9.491], [1.638, 9.26, 10.986], [9.614, 5.577, 7.743], [9.644, 0.919, 11.894], [4.74, 4.393, 11.788], [9.716, 2.47, 9.7], [6.267, 6.156, 8.271], [4.572, 7.552, 20.675], [4.55, 5.86, 6.362], [4.747, 8.496, 12.067], [10.116, 6.56, 5.374], [7.469, 5.895, 6.055], [5.995, 3.833, 6.832], [8.076, 2.392, 7.29], [6.413, 0.563, 9.468], [10.016, 3.411, 18.862], [9.087, 5.544, 6.166], [8.785, 1.67, 10.744], [3.85, 4.76, 8.532], [2.332, 7.629, 11.329], [2.882, 8.397, 18.787], [4.548, 6.869, 10.047], [5.435, 4.83, 18.526], [6.465, 2.39, 7.314], [7.683, 2.552, 11.569], [0.445, 6.539, 9.911], [0.627, 1.152, 12.53], [6.342, 7.178, 22.364], [8.058, 0.748, 22.218], [4.563, 0.507, 24.344], [8.055, 1.769, 25.922], [1.086, 6.828, 13.388], [1.076, 6.04, 22.241], [2.658, 3.281, 21.139], [6.301, 2.92, 26.351], [2.867, 7.139, 22.483], [6.276, 8.709, 20.924], [9.801, 4.355, 24.82], [0.921, 4.656, 20.696], [4.563, 5.757, 24.338], [9.808, 0.478, 26.297], [1.052, 0.512, 24.339], [4.557, 7.016, 25.92], [0.536, 4.291, 14.271], [6.695, 8.531, 18.745], [9.811, 8.17, 26.349], [8.059, 8.485, 24.536], [4.56, 8.484, 24.531], [6.293, 9.892, 22.668], [6.218, 4.629, 22.62], [4.556, 1.769, 25.922], [6.35, 1.902, 22.467], [4.59, 6.072, 22.076], [8.097, 9.861, 20.803], [6.427, 3.368, 21.016], [9.81, 1.887, 22.367], [1.053, 1.77, 25.921], [1.057, 9.881, 20.656], [1.052, 3.236, 24.53], [1.054, 7.02, 25.916], [2.799, 9.849, 22.644], [3.957, 5.19, 17.889], [9.71, 3.392, 20.967], [6.312, 0.479, 26.294], [4.555, 3.231, 24.528], [2.805, 5.727, 26.282], [9.808, 9.607, 24.823], [8.051, 5.762, 24.339], [2.804, 4.35, 24.817], [8.053, 3.235, 24.532], [1.047, 5.76, 24.336], [8.13, 4.64, 20.791], [2.805, 4.57, 22.694], [1.039, 2.043, 20.545], [9.884, 8.624, 20.958], [1.129, 7.374, 20.679], [2.805, 8.167, 26.348], [2.699, 1.835, 22.517], [4.571, 0.844, 22.252], [9.837, 4.622, 22.684], [6.306, 5.727, 26.296], [9.806, 7.156, 22.425], [6.305, 8.169, 26.353], [2.841, 8.601, 20.994], [6.311, 9.602, 24.825], [8.063, 0.512, 24.341], [1.014, 0.661, 22.229], [8.078, 6.037, 22.236], [6.304, 4.354, 24.822], [4.626, 10.071, 20.714], [9.803, 2.921, 26.349], [2.805, 0.478, 26.29], [8.057, 7.017, 25.924], [2.804, 2.919, 26.348], [8.116, 7.342, 20.564], [9.858, 9.859, 22.673], [1.058, 8.487, 24.526], [9.802, 5.728, 26.292], [2.808, 9.603, 24.823], [7.072, 6.311, 14.703], [1.265, 6.398, 16.144], [5.575, 1.229, 16.569], [8.786, 5.113, 16.072], [9.661, 8.578, 18.85], [4.504, 2.568, 20.896], [4.094, 0.44, 12.867], [5.69, 5.173, 20.07], [7.962, 3.619, 13.988], [1.427, 10.3, 12.254], [0.789, 2.085, 18.464], [8.203, 7.441, 18.488], [10.301, 2.883, 15.224], [3.822, 7.236, 14.777], [6.83, 1.708, 17.843], [4.737, 8.246, 15.976], [3.31, 9.519, 16.274], [5.838, 3.162, 18.658], [7.007, 4.534, 15.668], [2.571, 0.691, 18.323], [2.329, 3.343, 18.812], [0.186, 8.314, 11.637], [5.51, 9.592, 14.796], [6.458, 5.44, 17.428], [7.996, 2.132, 20.555], [3.27, 5.246, 20.392], [9.496, 6.252, 11.969], [1.995, 5.726, 14.622], [8.889, 6.916, 15.045], [0.57, 1.456, 14.132], [3.148, 9.861, 10.569], [8.781, 7.979, 11.686], [5.578, 3.593, 12.894], [1.959, 9.555, 17.695], [2.232, 5.32, 18.851], [4.876, 0.889, 14.584]]}, "run_times": ["melt and quench of 2 cells with the learned potential PET-MAD, 64 runs (180 atoms): 2,871 to 10,060 s each on 4 vCPUs (AMD EPYC, Intel Xeon).", "r²SCAN relaxation, 128 runs (180 atoms): 181 to 1,734 s each on 16 vCPUs (AMD EPYC, Intel Xeon).", "HSE06 single point, 4 runs (180 atoms): 1,315 to 2,470 s each on 16 vCPUs (Intel Xeon)."]}